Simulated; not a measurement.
{"formula": "Ba2AuIn7", "space_group": "P-4m2", "property": "electric field gradients and quadrupole couplings", "method": {"name": "r²SCAN", "program": "dft", "known_error": "These runs use's own PAW data, which differ from the ground state's."}, "notes": ["The gradients are for atoms at rest. Vzz is the tensor's principal value of largest size. A coupling is the size of eQVzz/h, for the isotope's tabulated quadrupole moment Q (Stone, IAEA, INDC(NDS)-0833, 2021). A site's number counts its element's sites in the structure's order.", "Spin–orbit coupling is left out, which can move the gradients at and beside Au and In. In our tests it moved some heavy elements' by next to nothing, and Bi's in Bi₂Se₃ by over half."], "structure": {"cell": {"a": 4.935, "c": 11.973}, "sites": [["Ba", "2g", 0, 0.5, 0.2415], ["Au", "1a", 0, 0, 0], ["In", "1b", 0.5, 0.5, 0], ["In", "1c", 0.5, 0.5, 0.5], ["In", "1d", 0, 0, 0.5], ["In", "2g", 0, 0.5, 0.6386], ["In", "2g", 0, 0.5, 0.8774]], "relaxed_in": "r²SCAN", "starting_structure": "a calculated one from the Alexandria database"}, "values": {"sites": {"Ba": {"Vzz_1e21_V_per_m2": -2.7, "asymmetry": 0.69, "isotope": "137Ba", "quadrupole_coupling_size_MHz": 15.4, "highest_NQR_line_MHz": 8.29}, "Au": {"Vzz_1e21_V_per_m2": -9.23, "asymmetry": 0.0, "Vzz_axis": "along c", "isotope": "197Au", "quadrupole_coupling_size_MHz": 122, "highest_NQR_line_MHz": 61.0}, "In1": {"Vzz_1e21_V_per_m2": -10.6, "asymmetry": 0.0, "isotope": "115In", "quadrupole_coupling_size_MHz": 198, "highest_NQR_line_MHz": 33.1}, "In2": {"Vzz_1e21_V_per_m2": -9.88, "asymmetry": 0.0, "isotope": "115In", "quadrupole_coupling_size_MHz": 184, "highest_NQR_line_MHz": 30.7}, "In3": {"Vzz_1e21_V_per_m2": -9.13, "asymmetry": 0.0, "isotope": "115In", "quadrupole_coupling_size_MHz": 170, "highest_NQR_line_MHz": 28.4}, "In4": {"Vzz_1e21_V_per_m2": -2.45, "asymmetry": 0.27, "isotope": "115In", "quadrupole_coupling_size_MHz": 45.7, "highest_NQR_line_MHz": 7.57}, "In5": {"Vzz_1e21_V_per_m2": -1.7, "asymmetry": 0.13, "isotope": "115In", "quadrupole_coupling_size_MHz": 31.8, "highest_NQR_line_MHz": 5.29}}}, "ground_state": {"method": "r²SCAN", "program": "dft", "energy_above_hull_meV_per_atom": 35, "magnetic_order": "none"}, "notes_on_the_results": {"notes": ["By Löwdin's projections in the DFT code, Au's d orbitals hold 9.68 electrons, and dxy + dx²−y² − (dxz + dyz)/2 − dz² is 0.00, with z along the axis of Vzz. These counts move charge from anions to cations, so they compare only between sites with like neighbours, and to about 0.03 electron. A positive imbalance makes Vzz more positive, but uneven p orbitals, which aren't counted, often outweigh it.", "The gradient at Au is less sure than the known error says. Those of linear gold(I) were 11 to 38% too small, and those of square-planar gold(III) up to 1.9 mm/s off, most of all where the measured one is near zero.", "At Ba, In1, In2, In3, In4 and In5, a coarser mesh of k-points may change the gradient by up to a quarter, or by 0.04 × 10²¹ V/m² where it is small.", "The remaining notes are on the crystal's structure and ground state.", "Another structure of this formula, one built by analogy with a form of Ca₂AuGa₇, in space group P4mm, lies 34 meV per atom below the crystal."]}, "run_times": {"this_property": ["r²SCAN single point with electric field gradients (10 atoms, 1,352 k-points): 50 s on 4 vCPUs (Intel Xeon).", "r²SCAN single point with electric field gradients on a coarser k-mesh as a check (10 atoms, 648 k-points): 87 s on 4 vCPUs (Intel Xeon).", "r²SCAN single point (10 atoms, 294 k-points): 45 s on 4 vCPUs (AMD EPYC).", "Together these used 12 vCPU-minutes."]}}